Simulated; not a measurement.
{"formula": "ScCu4Ga", "space_group": "F-43m", "property": "electric field gradients and quadrupole couplings", "method": {"name": "r²SCAN", "program": "dft", "known_error": "In our tests on 74 crystals, 83 quadrupole couplings of various elements lay typically 10% from the measured ones, and within 25% four times in five, though small ones can be far off."}, "notes": ["The gradients are for atoms at rest. Vzz is the tensor's principal value of largest size. A coupling is the size of eQVzz/h, for the isotope's tabulated quadrupole moment Q (Stone, IAEA, INDC(NDS)-0833, 2021)."], "structure": {"cell": {"a": 6.88}, "sites": [["Sc", "4a", 0, 0, 0], ["Cu", "16e", 0.6248, 0.6248, 0.6248], ["Ga", "4c", 0.25, 0.25, 0.25]], "relaxed_in": "r²SCAN", "starting_structure": "a calculated one from the Alexandria database"}, "values": {"sites": {"Sc": {"Vzz_1e21_V_per_m2": 0.0}, "Cu": {"Vzz_1e21_V_per_m2": -6.57, "asymmetry": 0.0, "Vzz_axis": "along ⟨111⟩", "isotope": "63Cu", "quadrupole_coupling_size_MHz": 34.9, "highest_NQR_line_MHz": 17.5}, "Ga": {"Vzz_1e21_V_per_m2": 0.0}}}, "ground_state": {"method": "r²SCAN", "program": "dft", "energy_above_hull_meV_per_atom": 0, "magnetic_order": "none"}, "notes_on_the_results": {"notes": ["Among the atoms of Cu, Vzz lies along 4 different directions.", "By Löwdin's projections, Cu's d orbitals hold 9.74 electrons, and dxy + dx²−y² − (dxz + dyz)/2 − dz² is −0.02, with z along the axis of Vzz. These counts move charge from anions to cations, so they compare only between sites with like neighbours, and to about 0.03 electron. A positive imbalance makes Vzz more positive, but uneven p orbitals, which aren't counted, often outweigh it."]}, "run_times": {"this_property": ["r²SCAN single point with electric field gradients, 2 runs (6 atoms): 15 s (13×13×13 k-mesh) and 24 s (17×17×17 k-mesh) on 4 vCPUs (AMD EPYC).", "r²SCAN single point (6 atoms, 10×10×10 k-mesh): 11 s on 4 vCPUs (AMD EPYC).", "Together these used 3.3 vCPU-minutes."]}}